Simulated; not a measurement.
{"material": "amorphous SiO₂/largely crystalline HfO₂ with an oxide layer of 50% Al and 50% Ca", "family": "dipole layers between amorphous silica and largely crystalline hafnia", "design": {"dopant": "Ca", "codopant": "Al", "share": 50}, "added_cations_1e14_per_cm2": {"Al": 3.63, "Ca": 3.63}, "method": "Learned potentials made this structure. NEP89 quenched the two films, and PET-MAD relaxed them, and then, with every mass set to 25 u, melted the middle of the stack at 5000 K, held it at 3200 K for 4.5 ps, cooled it to 1400 K in 9 ps and then to 100 K, and relaxed it. r²SCAN at 500 eV (PAW, Γ point, dipole correction) then relaxed it for up to 12 steps, towards 0.12 eV/Å. Atoms tagged 0 stayed where the potentials put them, and those tagged 2 moved as one body. The undoped stacks' and crystalline oxides' values were calculated beforehand in the DFT code, with the same PAW files. A threshold shift is the vacuum step of a blank, which is the same stack with a layer of HfO₂, less this stack's.", "check_against_measurements": "This method missed its check: for six elements, differences between mean shifts were 0.32 V off, where 0.25 was allowed and predicting no change gives 0.44. That supports a large change's direction, and not its size. The other quantities are unchecked. Measured with Al alone, in other stacks: +40 mV for each 10¹⁴/cm² (Suarez-Segovia et al., IEEE Electron Device Letters), and +0.12 V for 0.56 nm of its oxide (Zheng et al., IEEE Transactions on Electron Devices, 2022). No measured shift was compared for Ca.", "limits": "There is no silicon channel, gate metal or fixed charge, and the layer was put at the interface by hand. The potentials have no explicit long-range electrostatics. PET-MAD's energies favour large dipoles more than r²SCAN's do, so it probably exaggerates differences between layers. The slab's free faces can set its gap. The melt's height is fixed by an assumed volume for each oxide, which the added thickness mostly repeats.", "note": "This is one small glass. Its step scatters from glass to glass by 0.6 to 1.2 V, depending on the layer, so only the mean of many is a prediction. A state's shares are as the DFT code divides it among the atoms, and another division would give other shares.", "zero_of_the_shifts": "The blank only adds HfO₂ to HfO₂, which should shift nothing, yet its vacuum step lies 0.26 ± 0.05 V from that of the stack with no layer, for an unknown cause. So the zero of these shifts is unsure by about that much, and those from the blank were mostly more negative than the measured ones.", "threshold_shift_of_all_cells_V": {"mean": -0.407, "standard_error": 0.08, "cells": 128, "mean_from_the_stack_with_no_layer": -0.143}, "r2SCAN": {"vacuum_step_hafnia_less_silica_eV": -0.38, "slab_gap_eV": 4.399, "highest_filled_state_shares": {"O": 0.96, "Si": 0.0, "Hf": 0.04, "Ca": 0.0, "Al": 0.0}, "lowest_empty_state_shares": {"O": 0.67, "Si": 0.18, "Hf": 0.05, "Ca": 0.06, "Al": 0.04}, "threshold_shift_V": -0.168, "largest_force_left_eV_per_angstrom": 0.099, "dopants": {"Al": {"effective_coordination_number": 3.96, "oxygen_bond_angstrom": 1.783, "share_of_its_oxygens_on_Si": 0.65, "share_of_its_oxygens_on_Hf": 0.41}, "Ca": {"effective_coordination_number": 4.28, "oxygen_bond_angstrom": 2.33, "share_of_its_oxygens_on_Si": 0.5, "share_of_its_oxygens_on_Hf": 0.5}}, "Si_O_Si_bridges": 39, "oxygens_on_one_Si": 18, "O_O_bonds": 0}, "structure_from_the_learned_potentials": {"cell_angstrom": [10.5, 10.5, 29.0], "elements": "O O Si Si O O O O O Si O O O Si Si Si O O Si O Si O O Si O Si O Si O O O O O O O Si Si O Si O Si Si Si O O O Si Si O Si O O O O Si O O Si O O O O O O Si O O O O O Si O Hf O O O O Hf Hf Hf O O O O O Hf O Hf O Hf O O O O Hf Hf O O Hf O O O Hf Hf Hf O O O O Hf O O Hf O O Hf Hf O O O O O O O O Hf O Hf O O O O Hf O O O Hf Hf O Hf O O Hf O O O Ca O Al Ca O O O Al Ca Ca Al O O Al O O", "tags": "010111000101001111101011001110110110000000100001010000011011101101010011221212221111212121112222121211121222112221121122122111121112122122211212111111111111111111", "positions_angstrom": [[4.548, 9.423, 6.491], [9.962, 3.68, 9.411], [1.286, 8.733, 9.1], [0.628, 2.66, 9.876], [7.056, 9.416, 12.183], [3.261, 1.019, 10.757], [8.358, 1.677, 8.662], [8.595, 7.397, 7.955], [8.01, 4.345, 7.767], [4.749, 6.925, 10.307], [7.079, 8.586, 6.002], [0.008, 1.835, 11.08], [4.397, 6.359, 8.878], [4.321, 5.8, 7.382], [3.413, 7.894, 12.6], [2.483, 10.359, 11.529], [8.662, 8.911, 10.335], [5.132, 6.762, 16.03], [1.487, 6.133, 16.205], [0.946, 1.65, 8.644], [9.296, 7.381, 9.46], [2.76, 8.645, 8.413], [6.38, 0.749, 10.055], [7.38, 3.936, 13.901], [8.089, 6.135, 5.776], [7.242, 4.876, 6.422], [9.193, 7.905, 12.855], [3.458, 2.441, 10.052], [2.009, 7.667, 13.261], [6.336, 0.711, 5.52], [3.382, 7.29, 11.073], [5.382, 5.715, 11.218], [6.229, 2.314, 7.559], [0.091, 6.601, 15.454], [4.03, 4.197, 13.147], [0.662, 1.818, 7.033], [0.393, 9.435, 6.426], [3.767, 2.085, 8.494], [6.037, 2.273, 5.961], [2.039, 2.406, 6.457], [8.977, 3.139, 8.231], [6.831, 1.205, 8.56], [0.092, 1.178, 12.537], [0.237, 0.528, 6.127], [6.647, 10.227, 7.939], [4.456, 2.57, 5.821], [3.451, 2.866, 7.076], [8.699, 9.198, 12.079], [1.895, 8.942, 5.984], [5.076, 4.261, 11.94], [9.952, 2.892, 6.948], [6.951, 3.549, 5.45], [3.434, 4.455, 7.358], [9.718, 8.455, 5.832], [8.378, 7.651, 6.368], [4.66, 3.267, 10.736], [2.076, 3.316, 10.238], [3.227, 8.516, 6.839], [9.427, 0.042, 12.562], [9.814, 3.833, 15.945], [1.519, 0.422, 12.673], [3.613, 6.975, 6.512], [6.616, 4.054, 12.46], [4.852, 7.628, 13.304], [6.135, 9.835, 6.441], [5.83, 8.1, 10.177], [0.512, 7.299, 9.277], [8.826, 6.292, 10.487], [0.296, 9.447, 8.039], [5.799, 5.492, 6.816], [5.533, 5.227, 16.209], [1.535, 9.497, 10.509], [1.442, 0.094, 22.02], [5.276, 8.849, 21.541], [7.126, 9.622, 15.028], [0.073, 0.098, 23.493], [1.315, 7.059, 19.865], [9.279, 1.844, 23.121], [1.441, 7.094, 22.019], [9.279, 8.843, 23.123], [1.009, 2.21, 17.628], [8.994, 0.842, 19.22], [5.013, 0.861, 14.587], [6.818, 1.725, 17.333], [5.322, 7.097, 23.499], [7.506, 6.828, 17.862], [8.133, 0.094, 23.549], [3.383, 0.687, 15.87], [2.553, 1.844, 21.737], [5.276, 5.244, 19.473], [3.7, 9.215, 18.347], [8.632, 5.016, 13.764], [0.074, 7.097, 23.494], [8.133, 3.595, 23.548], [4.026, 8.843, 23.124], [6.69, 7.095, 22.025], [6.57, 7.051, 19.961], [0.026, 5.35, 21.536], [7.388, 1.019, 15.598], [7.801, 1.845, 21.737], [4.197, 4.271, 16.241], [0.11, 8.951, 17.918], [7.296, 1.876, 19.195], [1.441, 3.595, 22.02], [2.752, 3.313, 17.659], [8.133, 7.094, 23.55], [5.322, 0.096, 23.498], [7.802, 5.346, 21.736], [7.649, 2.416, 14.239], [5.437, 9.435, 14.137], [7.804, 8.844, 21.737], [5.322, 3.596, 23.5], [4.025, 5.344, 23.126], [7.003, 8.742, 18.061], [1.353, 3.592, 19.885], [4.026, 1.843, 23.126], [5.471, 8.805, 19.363], [4.613, 7.007, 18.53], [0.027, 8.849, 21.537], [5.275, 5.349, 21.542], [3.715, 1.612, 17.543], [0.073, 3.596, 23.492], [2.881, 3.595, 23.548], [2.267, 7.444, 16.804], [6.337, 5.089, 17.65], [0.271, 2.111, 15.658], [6.398, 4.606, 15.001], [6.691, 0.094, 22.026], [6.465, 0.111, 19.897], [2.443, 2.669, 15.392], [6.55, 3.636, 19.917], [2.881, 0.094, 23.548], [0.071, 5.184, 19.339], [0.026, 1.849, 21.535], [2.555, 8.845, 21.733], [1.284, 0.064, 19.87], [9.278, 5.344, 23.122], [6.69, 3.595, 22.025], [5.275, 1.85, 21.542], [0.164, 1.914, 19.405], [3.771, 4.188, 19.054], [2.88, 7.094, 23.547], [1.721, 8.79, 18.924], [2.554, 5.345, 21.735], [1.489, 0.234, 15.644], [3.652, 9.548, 12.334], [7.42, 6.465, 12.169], [4.189, 9.221, 15.729], [4.009, 7.837, 16.939], [0.364, 6.374, 12.998], [9.145, 6.55, 18.876], [2.156, 5.38, 14.935], [9.357, 3.53, 19.219], [9.248, 5.389, 15.457], [9.042, 9.115, 19.548], [10.411, 9.135, 15.732], [3.262, 4.075, 14.7], [0.017, 2.266, 13.672], [8.108, 6.514, 16.088], [6.717, 9.559, 10.414], [1.274, 5.13, 17.515], [9.306, 0.742, 15.921]]}, "structure_after_r2SCAN": {"cell_angstrom": [10.5, 10.5, 29.0], "elements": "O O Si Si O O O O O Si O O O Si Si Si O O Si O Si O O Si O Si O Si O O O O O O O Si Si O Si O Si Si Si O O O Si Si O Si O O O O Si O O Si O O O O O O Si O O O O O Si O Hf O O O O Hf Hf Hf O O O O O Hf O Hf O Hf O O O O Hf Hf O O Hf O O O Hf Hf Hf O O O O Hf O O Hf O O Hf Hf O O O O O O O O Hf O Hf O O O O Hf O O O Hf Hf O Hf O O Hf O O O Ca O Al Ca O O O Al Ca Ca Al O O Al O O", "tags": "010111000101001111101011001110110110000000100001010000011011101101010011221212221111212121112222121211121222112221121122122111121112122122211212111111111111111111", "positions_angstrom": [[4.548, 9.423, 6.491], [9.958, 3.654, 9.428], [1.286, 8.733, 9.1], [0.602, 2.611, 9.896], [7.145, 9.353, 12.194], [3.344, 0.96, 10.709], [8.358, 1.677, 8.662], [8.595, 7.397, 7.955], [8.01, 4.345, 7.767], [4.761, 6.902, 10.321], [7.079, 8.586, 6.002], [-0.039, 1.738, 11.054], [4.397, 6.359, 8.878], [4.321, 5.8, 7.382], [3.447, 7.856, 12.604], [2.545, 10.326, 11.498], [8.71, 8.83, 10.329], [5.203, 6.626, 15.913], [1.517, 5.975, 16.14], [0.946, 1.65, 8.644], [9.301, 7.35, 9.451], [2.76, 8.645, 8.413], [6.411, 0.735, 10.064], [7.405, 3.763, 13.836], [8.089, 6.135, 5.776], [7.242, 4.876, 6.422], [9.254, 7.739, 12.8], [3.455, 2.412, 10.051], [2.062, 7.689, 13.329], [6.336, 0.711, 5.52], [3.375, 7.191, 11.101], [5.439, 5.683, 11.193], [6.229, 2.314, 7.559], [0.098, 6.458, 15.449], [4.052, 4.142, 13.095], [0.662, 1.818, 7.033], [0.393, 9.435, 6.426], [3.767, 2.085, 8.494], [6.037, 2.273, 5.961], [2.039, 2.406, 6.457], [8.977, 3.139, 8.231], [6.831, 1.205, 8.56], [0.134, 1.091, 12.514], [0.237, 0.528, 6.127], [6.647, 10.227, 7.939], [4.456, 2.57, 5.821], [3.451, 2.866, 7.076], [8.775, 9.063, 12.066], [1.895, 8.942, 5.984], [5.105, 4.225, 11.896], [9.952, 2.892, 6.948], [6.951, 3.549, 5.45], [3.434, 4.455, 7.358], [9.718, 8.455, 5.832], [8.378, 7.651, 6.368], [4.665, 3.263, 10.677], [2.055, 3.244, 10.296], [3.227, 8.516, 6.839], [9.571, -0.14, 12.573], [9.808, 3.685, 15.936], [1.623, 0.458, 12.633], [3.613, 6.975, 6.512], [6.635, 3.944, 12.398], [4.892, 7.554, 13.265], [6.135, 9.835, 6.441], [5.784, 8.127, 10.186], [0.512, 7.299, 9.277], [8.807, 6.198, 10.387], [0.296, 9.447, 8.039], [5.799, 5.492, 6.816], [5.558, 5.082, 16.129], [1.546, 9.487, 10.507], [1.487, -0.063, 21.937], [5.322, 8.692, 21.458], [7.239, 9.47, 15.037], [0.119, -0.059, 23.41], [1.347, 6.884, 19.778], [9.324, 1.687, 23.037], [1.486, 6.937, 21.936], [9.324, 8.686, 23.04], [1.058, 2.056, 17.56], [9.07, 0.658, 19.11], [5.138, 0.712, 14.569], [6.908, 1.607, 17.28], [5.367, 6.94, 23.416], [7.514, 6.68, 17.755], [8.179, -0.063, 23.465], [3.437, 0.577, 15.803], [2.599, 1.687, 21.653], [5.355, 5.087, 19.398], [3.743, 9.044, 18.315], [8.653, 4.84, 13.725], [0.12, 6.94, 23.41], [8.179, 3.438, 23.464], [4.071, 8.686, 23.041], [6.736, 6.938, 21.942], [6.635, 6.907, 19.872], [0.072, 5.193, 21.453], [7.447, 0.892, 15.546], [7.847, 1.688, 21.654], [4.17, 4.2, 16.192], [0.189, 8.784, 17.846], [7.397, 1.74, 19.138], [1.487, 3.438, 21.936], [2.786, 3.194, 17.664], [8.178, 6.936, 23.467], [5.367, -0.061, 23.414], [7.848, 5.188, 21.653], [7.682, 2.234, 14.12], [5.543, 9.286, 14.172], [7.85, 8.687, 21.654], [5.368, 3.439, 23.416], [4.071, 5.187, 23.042], [7.064, 8.598, 17.974], [1.418, 3.433, 19.77], [4.072, 1.686, 23.043], [5.535, 8.672, 19.29], [4.716, 6.854, 18.411], [0.072, 8.692, 21.453], [5.321, 5.192, 21.459], [3.758, 1.498, 17.47], [0.119, 3.439, 23.408], [2.926, 3.438, 23.464], [2.34, 7.258, 16.71], [6.37, 4.918, 17.555], [0.322, 1.992, 15.62], [6.399, 4.368, 14.952], [6.736, -0.064, 21.942], [6.54, -0.04, 19.815], [2.493, 2.524, 15.295], [6.606, 3.491, 19.835], [2.927, -0.063, 23.465], [0.095, 5.022, 19.273], [0.072, 1.692, 21.451], [2.6, 8.688, 21.65], [1.338, -0.087, 19.794], [9.323, 5.187, 23.038], [6.735, 3.438, 21.942], [5.32, 1.693, 21.458], [0.22, 1.733, 19.336], [3.833, 4.053, 19.032], [2.926, 6.937, 23.463], [1.776, 8.634, 18.878], [2.599, 5.188, 21.652], [1.554, 0.099, 15.584], [3.7, 9.484, 12.274], [7.539, 6.269, 12.14], [4.256, 9.098, 15.725], [4.071, 7.674, 16.868], [0.524, 6.27, 13.076], [9.183, 6.35, 18.72], [2.106, 5.23, 14.81], [9.394, 3.342, 19.188], [9.26, 5.229, 15.411], [9.087, 8.943, 19.455], [10.468, 9.025, 15.664], [3.271, 3.96, 14.64], [0.029, 2.187, 13.634], [8.091, 6.353, 15.977], [6.717, 9.549, 10.464], [1.335, 4.955, 17.429], [9.369, 0.622, 15.848]]}, "run_times": ["melt and quench of 2 cells with the learned potential PET-MAD, 64 runs (162 atoms): 1,917 to 4,628 s each on 4 vCPUs (AMD EPYC, Intel Xeon).", "r²SCAN relaxation, 128 runs (162 atoms): 103 to 1,247 s each on 16 vCPUs (AMD EPYC, Intel Xeon).", "HSE06 single point, 4 runs (162 atoms): 404 to 486 s each on 16 vCPUs (AMD EPYC)."]}